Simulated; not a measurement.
{"formula": "Sr2BiScO6", "space_group": "Fm-3m", "property": "effective masses", "method": {"name": "r²SCAN without spin–orbit coupling or phonons, as the bare bands' conductivity masses, averaged over each edge's carriers at 300 K", "program": "The DFT code and BoltzTraP2 26.3.1", "known_error": "In our tests against HSE06 with spin–orbit coupling, r²SCAN's mean masses were 8% off for the electrons of 12 semiconductors and 13% off for the holes of nine, which were mostly too light."}, "notes": ["The distance to the next band is the least at one k-point, among the states within 0.1 eV of the edge.", "Spin–orbit coupling on its heavy atoms can change the masses markedly.", "The remaining notes are on the crystal's structure and ground state.", "The gap in r²SCAN is typically 20 to 30% too narrow, by our tests."], "structure": {"cell": {"a": 8.243}, "sites": [["Sr", "8c", 0.25, 0.25, 0.25], ["Bi", "4a", 0, 0, 0], ["Sc", "4b", 0.5, 0.5, 0.5], ["O", "24e", 0.2502, 0, 0]], "relaxed_in": "r²SCAN", "starting_structure": "a calculated one from the Open Quantum Materials Database"}, "values": {"electron_mass_mₑ": 0.55, "electron_density_of_states_mass_mₑ": 1.1, "effective_density_of_conduction_states_at_300_K_per_cm3": 3e+19, "conduction_bottom_at": "X", "distance_to_the_next_conduction_band_eV": 3.1, "hole_mass_mₑ": 2.0, "hole_density_of_states_mass_mₑ": 5.8, "effective_density_of_valence_states_at_300_K_per_cm3": 3.5e+20, "valence_top_at": "Γ", "distance_to_the_next_valence_band_eV": 0.0}, "ground_state": {"method": "r²SCAN", "program": "dft", "energy_above_hull_meV_per_atom": 47, "magnetic_order": "none"}, "notes_on_the_results": {"notes": ["Three bands meet at the valence top, to within 5 meV.", "The remaining notes are on the crystal's structure and ground state.", "The crystal lies 47 meV per atom above another structure of this formula, one from Alexandria in space group P2_1/c."]}, "run_times": {"this_property": ["r²SCAN single point with band energies, 3 runs (10 atoms, 4×4×4 k-mesh): from 7 s (bands at 20 k-points) to 19 s (bands at 108 k-points) on 4 vCPUs (AMD EPYC), summing to 37 s.", "r²SCAN single point with band energies, 2 runs (10 atoms, 4×4×4 k-mesh, bands at 320 k-points): 8 to 9 s each on 16 vCPUs (AMD EPYC).", "BoltzTraP2, band interpolation and Boltzmann transport (10 atoms, 4 bands, 266 irreducible k-points): 5 s on 4 vCPUs (AMD EPYC).", "Together these used 7.3 vCPU-minutes."]}}